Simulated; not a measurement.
{"formula": "BaCaSbF7", "space_group": "P2_1/c", "property": "relaxed structure and formation energy", "method": {"name": "r²SCAN", "program": "dft", "known_error": "On oxides and halides in our tests, it missed measured formation enthalpies by 0.07 eV per atom and volumes by 1% on average. Its competing phases and elements may have used any of our builds. Put on one zero, their energies agreed within 0.13 meV per atom in nine of ten, but about one magnetic run in fifty ended in another state."}, "notes": ["The values with spin–orbit coupling rest on a further run, with no atom moved. All the others leave it out.", "The hull is built from a list of measured and predicted phases of these elements, in the same method. Most of those were relaxed by a learned potential and then loosely by DFT, which in a few left the potential's cell as it was.", "A label such as F1 counts that element's sites, in the structure's order.", "The formation energy is relative to bcc Ba, fcc Ca, rhombohedral Sb and F₂ molecules.", "The gap of a halide in r²SCAN is typically 25 to 35% too narrow, by our tests."], "structure": {"cell": {"a": 5.862, "b": 11.425, "c": 9.491, "beta": 96.08}, "sites": [["Ba", "4e", 0.2456, 0.1449, 0.0346], ["Ca", "4e", 0.2039, 0.5391, 0.1716], ["Sb", "4e", 0.289, 0.6694, 0.7769], ["F", "4e", -0.0035, 0.7152, 0.1963], ["F", "4e", 0.0001, 0.5104, 0.6521], ["F", "4e", 0.1061, 0.5789, 0.9327], ["F", "4e", 0.2781, 0.7106, 0.432], ["F", "4e", 0.3988, 0.1281, 0.5953], ["F", "4e", 0.4634, 0.0236, 0.8515], ["F", "4e", 0.4834, 0.6887, 0.2042]], "relaxed_in": "r²SCAN", "before_relaxation": {"source": "a calculated one from the Alexandria database", "space_group": "P2_1/c", "cell": {"a": 5.921, "b": 11.506, "c": 9.74, "beta": 96.77}, "sites": [["Ba", "4e", 0.247, 0.1442, 0.033], ["Ca", "4e", 0.199, 0.5393, 0.1714], ["Sb", "4e", 0.2926, 0.6678, 0.7782], ["F", "4e", 0.0007, 0.7187, 0.1888], ["F", "4e", 0.0058, 0.5118, 0.6544], ["F", "4e", 0.1195, 0.5724, 0.9327], ["F", "4e", 0.2764, 0.7099, 0.4305], ["F", "4e", 0.387, 0.1303, 0.5974], ["F", "4e", 0.4659, 0.0282, 0.8497], ["F", "4e", 0.4814, 0.6882, 0.2054]]}}, "values": {"formation_energy_eV_per_atom": -3.495, "energy_above_hull_meV_per_atom": 71, "cohesive_energy_eV_per_atom": 4.78, "band_gap_eV": 5.01, "gap_is_direct": false, "least_direct_gap_eV": 5.21, "density_g_per_cm3": 4.54, "volume_Å3_per_atom": 15.8, "magnetic_order": "none", "formation_energy_with_spin_orbit_eV_per_atom": -3.49, "band_gap_with_spin_orbit_eV": 4.94, "least_direct_gap_with_spin_orbit_eV": 5.14, "dimensions_of_bonding": 3, "is_polar": false, "nearest_neighbours_Å": {"Sb–F": 2.02, "Ca–F": 2.23, "Ba–F": 2.61}, "neighbours": {"Ba": "10 F at 2.61 to 3.21 Å [1 more F at 3.47 Å]", "Ca": "7 F at 2.23 to 2.39 Å [1 more F at 3.15 Å]", "Sb": "7 F (5 at 2.02 to 2.23 and 2 at 2.60 to 2.67 Å)", "F1": "1 Sb at 2.23 Å, 1 Ca at 2.38 Å and 2 Ba at 2.95 and 3.16 Å", "F2 and F6": "1 Ca at 2.23 to 2.28 Å, 2 Ba at 2.61 to 2.72 Å and 1 Sb at 2.60 to 2.67 Å", "F3": "1 Sb at 2.18 Å and 2 Ca at 2.32 and 2.39 Å", "F4": "1 Sb at 2.02 Å and 2 Ba at 2.88 and 3.21 Å", "F5 and F7": "1 Sb at 2.14 Å, 1 Ca at 2.37 to 2.38 Å and 1 Ba at 2.78 to 2.84 Å"}, "shortest_distances_of_other_pairs_Å": {"Ca–Sb": 3.5, "Ba–Sb": 3.76, "Ca–Ca": 3.93}, "lowest_mixture_of_other_formulas": [{"formula": "BaSbF5", "space_group": "Pbcm", "share_of_atoms": 0.7, "formation_energy_eV_per_atom": -3.275, "structure_is_from": "the Materials Project"}, {"formula": "CaF2", "space_group": "Fm-3m", "share_of_atoms": 0.3, "formation_energy_eV_per_atom": -4.245, "structure_is_from": "the Materials Project"}], "energy_above_that_mixture_meV_per_atom": 71}, "notes_on_the_results": {"notes": ["DFT reaches this structure both by itself and after a learned potential has taken the relaxation's first steps. No distortion of lower symmetry was looked for, except any that an order of spins or orbitals brings, so the crystal may be unstable against one.", "Through its 10 F, Ba shares a face with 1 Sb, edges with 2 Ba, 3 Ca and 3 Sb, and corners with 4 Ba, 2 Ca and 1 Sb. Through its 7 F, Ca shares edges with 3 Ba, 1 Ca and 3 Sb, and corners with 2 Ba and 1 Sb. Through its 7 F, Sb shares a face with 1 Ba, edges with 3 Ba and 3 Ca, and corners with 1 Ba and 1 Ca.", "No moments survive from a start with parallel spins.", "The band gap is indirect, from the zone-boundary point k = (0.5, 0, 0) to Γ. The least direct gap lies at Γ. Here k is in the reciprocal axes of the conventional cell."]}, "run_times": {"relaxation_and_ground_state": ["The learned potential PET-MAD, first guess at the structure, which DFT may not use (40 atoms): 29 s on 4 vCPUs (Intel Xeon).", "r²SCAN single point, 3 runs (40 atoms): from 18 s to 42 s (both of those: 20 k-points, spin-polarised) on 16 vCPUs (Intel Xeon), summing to 92 s.", "r²SCAN single point (40 atoms, 12 k-points): 67 s on 4 vCPUs (Intel Xeon).", "r²SCAN relaxation, 2 runs (40 atoms): 22 s (12 k-points, 7 steps) and 38 s (20 k-points, 9 steps) on 16 vCPUs (Intel Xeon).", "r²SCAN single point with band energies, 3 runs (40 atoms, 20 k-points): from 20 s (bands at 10 k-points) to 55 s (bands at 64 k-points) on 16 vCPUs (Intel Xeon), summing to 99 s.", "r²SCAN+SOC single point with band energies (40 atoms, 12 k-points, bands at 13 k-points): 50 s on 16 vCPUs (Intel Xeon).", "Together these used 87 vCPU-minutes."]}}